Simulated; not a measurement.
{"formula": "BeBr2·H2O", "space_group": "Cmc2_1", "property": "spin–orbit splittings at the band edges", "method": {"name": "r²SCAN with spin–orbit coupling", "program": "dft", "known_error": "In our tests on 11 semiconductors with no atom heavier than tellurium, r²SCAN's split-off energies were typically 5% under the measured ones (in Carrier and Wei, arXiv:cond-mat/0403409), while its gaps are usually too narrow, and its spin splittings have had only one test against measurement (Sakano et al., arXiv:1205.3005)."}, "notes": ["The bands, and so the gap, were made self-consistent with spin–orbit coupling, with no atom moved.", "Coordinates of k are in the reciprocal axes of the conventional cell.", "The remaining notes are on the crystal's structure and ground state.", "The gap in r²SCAN+rVV10 is typically 20 to 30% too narrow, by our tests."], "values": {"r²SCAN_gap_without_the_coupling_eV": 4.96, "r²SCAN_gap_with_the_coupling_eV": 4.94, "valence_top_at": "zone-boundary point k = (1, 0, 0)", "conduction_bottom_at": "Γ", "valence_spin_splitting_meV": 0, "valence_spin_splitting_coefficient_α_eV_Å": 0.11, "conduction_spin_splitting_meV": 0, "conduction_spin_splitting_coefficient_α_eV_Å": "under 0.05"}, "structure": {"cell": {"a": 13.322, "b": 6.536, "c": 4.677}, "sites": [["Be", "4a", 0, 0.1444, 0], ["O", "4a", 0, 0.1168, 0.3621], ["H", "8b", 0.0597, 0.184, 0.4619], ["Br", "8b", 0.1364, 0.2644, 0.8457]], "relaxed_in": "r²SCAN+rVV10", "starting_structure": "a calculated one from the Alexandria database"}, "ground_state": {"method": "r²SCAN+rVV10", "program": "dft", "energy_above_hull_meV_per_atom": 59, "magnetic_order": "none"}, "notes_on_the_results": {"notes": ["Without the coupling, neither edge is a threefold level that lies clear of the other bands, so no split-off energy is given.", "Spins at the valence edge: the band's two branches lie within 1 meV of each other. Near the zone-boundary point k = (1, 0, 0) they part by 2αk, with a linear coefficient α of 0.11 eV Å along [0 1 0] and next to nothing across it. The spins keep mostly to one axis, along [1 0 0]. Their component along it makes up 100% of their squared length, with each direction of k weighted by its splitting squared. Rashba's pattern makes up 56% of the spins' squared length, with the same weights.", "Spins at the conduction edge: the band's two branches lie within 1 meV of each other. Near Γ they have no splitting that is linear in k, or one with a coefficient under 0.05 eV Å. The fit gives about 0.037, which is too small to be resolved here."]}, "run_times": {"this_property": ["r²SCAN single point, 2 runs (12 atoms): 11 s (48 k-points) and 19 s (192 k-points) on 4 vCPUs (Intel Xeon).", "r²SCAN single point with band energies, 2 runs (12 atoms, 48 k-points): 8 s (bands at 8 k-points) and 21 s (bands at 77 k-points) on 4 vCPUs (Intel Xeon).", "r²SCAN+SOC single point with band energies (12 atoms, 48 k-points, with a search for the band edges over many further k-points): 20 s on 16 vCPUs (Intel Xeon).", "Together these used 9.3 vCPU-minutes."]}}